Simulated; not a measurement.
{"formula": "BaZn2O3", "space_group": "Immm", "property": "point defect", "of": {"defect": "interstitial Zn"}, "method": {"name": "DD-RSH-CAM supercell at one k-point, with the atoms held where r²SCAN left them after a search in PBEsol, and corrected for its size", "program": "VASP 6.6.1, with our DFT code for the band gap and the permittivities, and pydefect 0.10.1 for the correction", "known_error": "This sort of defect wasn't checked systematically, but donors' levels deeper than 0.1 eV were 0.4 eV from measured ones on average, and anion vacancies' 0.2 eV."}, "notes": ["Charges from +2 to 0 were calculated, in a supercell of 54 atoms whose images lie 9.9 Å apart. There, at one mean-value k-point, away from Γ, VASP relaxed seven defect structures with PBEsol, and then, with r²SCAN, the best at each charge that the defect held. A relaxation stops, often at its first step in the second functional, once it is predicted to gain under 4 meV more in the first or 8 meV in the second, and that gain is counted. One that runs out of steps may have up to 50 meV left. The size correction (after Kumagai and Oba) uses a static permittivity of 16 to 39 by axis.", "VASP then ran DD-RSH-CAM on four of the defect's structures and on the perfect cell, with the atoms held. Those are the states that were stable in r²SCAN or might become so, and the hybrid hasn't tested any other charge. The valence-band top is the perfect cell's highest level, moved by r²SCAN's step from its k-point to the true top, and the gap of 4.4 eV is DD-RSH-CAM's by our DFT code. DD-RSH-CAM's share of exact exchange falls from 100% at short range to 23% at long range, which is the inverse of the crystal's electronic permittivity, and is half way between at 0.3 Å.", "Only its likeliest places were calculated, so a lower one may have been missed. Only the nearest neighbours are listed, so longer bonds may be left out.", "In our tests on nine oxides of Zn, Cd or main-group metals, DD-RSH-CAM's gap was always wider than the measured one, by 0.7 eV on average. So this gap may be too wide, and levels may lie nearer one edge or both than is given.", "The remaining notes are on the crystal's structure and ground state.", "The gap of an oxide of Zn, Cd, In or tetravalent Sn in r²SCAN is often half the real one."], "caution": "Some of these results are doubtful; see the notes after them.", "values": {"host_band_gap_eV": 4.41, "stable_charges": [2, 0], "further_charges_may_be_stable": true, "transition_levels": [{"charges": "+2/0", "above_valence_band_eV": 3.76, "below_conduction_band_eV": 0.65}]}, "structure": {"cell": {"a": 3.531, "b": 4.31, "c": 10.47}, "sites": [["Ba", "2a", 0, 0, 0], ["Zn", "4i", 0, 0, 0.3111], ["O", "2c", 0.5, 0.5, 0], ["O", "4j", 0.5, 0, 0.2146]], "relaxed_in": "r²SCAN", "starting_structure": "a calculated one from the Alexandria database"}, "ground_state": {"method": "r²SCAN", "program": "our DFT code", "energy_above_hull_meV_per_atom": 23, "magnetic_order": "none"}, "notes_on_the_results": {"notes": ["As the Fermi level rises through the gap, the defect's charge goes from +2 to 0. (+2/0) lies 3.76 eV above the valence-band top and 0.65 eV below the conduction-band bottom. It takes more than one electron at once (negative U), and there the charge +1 lies 0.22 eV higher. No negative state was found to be stable in the gap.", "Counting from the valence-band top, the study from r²SCAN's energies, in HSE06's gap of 3.2 eV, has (+2/+1) at 2.72 eV; (+1/0) unsettled at 2.98 eV. That puts (+2/+1) 0.44 eV below HSE06's conduction-band bottom. That study's energy at a charge of +1 isn't plain r²SCAN's, whose self-interaction tends to spread a carrier. The trapped electron's energy is taken from its orbital, as calculated in the same structure without that carrier. Not all of that study's levels are settled.", "At a charge of +2, it has 3 O at 1.90 to 1.93 Å. At a charge of 0, it has 2 O at 2.18 Å and 4 Zn at 2.57 to 2.61 Å.", "With self-interaction taken out, the study in r²SCAN traps an electron 0.44 eV from the conduction-band bottom, at a charge of +1. Methods can differ by half an eV or more on such a carrier, even on one structure.", "No run was made at a negative charge, since the search stops where PBEsol shows no level of the defect's own for more electrons, so such a state isn't ruled out."]}, "run_times": {"this_property": ["Our DFT code, r²SCAN DFPT permittivity and Born charges with their ground state (6 atoms, 200 k-points, further k-points of its own for the field's response): 26 s on 4 vCPUs (AMD EPYC).", "Our DFT code, RPA@r²SCAN dielectric matrix at one q-point with its ground state (6 atoms, 9 k-points, 715 empty bands, 150 eV screening cutoff): 11 s on 4 vCPUs (AMD EPYC).", "Our DFT code, DD-RSH-CAM single point (6 atoms, 128 k-points): 29 s on 16 vCPUs (Intel Xeon).", "Our DFT code, r²SCAN single point (6 atoms, 128 k-points): 3 s on 4 vCPUs (AMD EPYC 9R14).", "Our DFT code, HSE06 single point (6 atoms, 128 k-points): 16 s on 16 vCPUs (AMD EPYC).", "Our DFT code, r²SCAN single point with band energies (6 atoms, 243 k-points, bands at 4 k-points): 7 s on 4 vCPUs (Intel Xeon).", "Our DFT code, r²SCAN DFPT Γ-point phonons, permittivity and Born charges with their ground state (6 atoms, 200 k-points, further k-points of its own for the field's response): 15 s on 16 vCPUs (AMD EPYC).", "pydefect, finite-size charge corrections, 18 runs: 2 to 5 s each on 4 vCPUs, summing to 47 s.", "Its runs, timed or not, include those on the perfect crystal, and the semilocal search for the defect's structures."]}}